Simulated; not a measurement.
{"material": "amorphous SiO₂/largely crystalline HfO₂ with an oxide layer of 75% Ga and 25% Tl", "family": "dipole layers between amorphous silica and largely crystalline hafnia", "design": {"dopant": "Tl", "codopant": "Ga", "share": 75}, "added_cations_1e14_per_cm2": {"Ga": 5.44, "Tl": 1.81}, "method": "Learned potentials made this structure. NEP89 quenched the two films, and PET-MAD relaxed them, and then, with every mass set to 25 u, melted the middle of the stack at 5000 K, held it at 3200 K for 4.5 ps, cooled it to 1400 K in 9 ps and then to 100 K, and relaxed it. r²SCAN at 500 eV (PAW, Γ point, dipole correction) then relaxed it for up to 12 steps, towards 0.12 eV/Å. Atoms tagged 0 stayed where the potentials put them, and those tagged 2 moved as one body. The undoped stacks' and crystalline oxides' values were calculated beforehand in the DFT code, with the same PAW files. A threshold shift is the vacuum step of a blank, which is the same stack with a layer of HfO₂, less this stack's.", "check_against_measurements": "This method missed its check: for six elements, differences between mean shifts were 0.32 V off, where 0.25 was allowed and predicting no change gives 0.44. That supports a large change's direction, and not its size. The other quantities are unchecked. No measured shift was compared for Ga. No measured shift was compared for Tl.", "limits": "There is no silicon channel, gate metal or fixed charge, and the layer was put at the interface by hand. The potentials have no explicit long-range electrostatics. PET-MAD's energies favour large dipoles more than r²SCAN's do, so it probably exaggerates differences between layers. The slab's free faces can set its gap. The melt's height is fixed by an assumed volume for each oxide, which the added thickness mostly repeats.", "note": "This is one small glass. Its step scatters from glass to glass by 0.6 to 1.2 V, depending on the layer, so only the mean of many is a prediction. A state's shares are as the DFT code divides it among the atoms, and another division would give other shares.", "zero_of_the_shifts": "The blank only adds HfO₂ to HfO₂, which should shift nothing, yet its vacuum step lies 0.26 ± 0.05 V from that of the stack with no layer, for an unknown cause. So the zero of these shifts is unsure by about that much, and those from the blank were mostly more negative than the measured ones.", "threshold_shift_of_all_cells_V": {"mean": -0.435, "standard_error": 0.077, "cells": 125, "mean_from_the_stack_with_no_layer": -0.174}, "r2SCAN": {"vacuum_step_hafnia_less_silica_eV": 0.961, "slab_gap_eV": 2.287, "highest_filled_state_shares": {"O": 0.95, "Si": 0.0, "Hf": 0.04, "Ga": 0.01, "Tl": 0.01}, "lowest_empty_state_shares": {"O": 0.55, "Si": 0.45, "Hf": 0.0, "Ga": 0.0, "Tl": 0.0}, "threshold_shift_V": -2.554, "largest_force_left_eV_per_angstrom": 0.173, "dopants": {"Ga": {"effective_coordination_number": 4.09, "oxygen_bond_angstrom": 1.866, "share_of_its_oxygens_on_Si": 0.23, "share_of_its_oxygens_on_Hf": 0.82}, "Tl": {"effective_coordination_number": 5.67, "oxygen_bond_angstrom": 2.911, "share_of_its_oxygens_on_Si": 0.23, "share_of_its_oxygens_on_Hf": 0.77}}, "Si_O_Si_bridges": 44, "oxygens_on_one_Si": 7, "O_O_bonds": 0}, "structure_from_the_learned_potentials": {"cell_angstrom": [10.5, 10.5, 29.0], "elements": "O O O Si O Si O Si O O O Si Si O Si O Si O O Si O O O Si Si O O O Si Si O Si O Si O Si O Si O Si O O Si O Si O O O O Si O O O O O O O O O O Si O Si O Si O O O O O Si O O O O O Hf O Hf Hf Hf Hf O O O O Hf O O Hf O O Hf O O Hf O O Hf O O O Hf O O O O Hf O Hf Hf O O O Hf O Hf O Hf O Hf O O Hf O O O O O O O O O O Hf Hf O Hf O Hf O O Hf O O O O O O O Ga Ga Tl Ga O Tl Ga Ga O Ga O O", "tags": "000101100101110000010110110111000110101010011011010010101100001101010001111121112211212122222212221121112121221222111212111222212112112122122112111111111111111111", "positions_angstrom": [[5.747, 2.725, 7.798], [1.735, 3.892, 5.829], [0.318, 4.396, 7.976], [6.576, 2.777, 9.182], [6.294, 5.914, 7.658], [6.76, 1.551, 11.18], [1.878, 1.623, 11.705], [0.259, 4.372, 6.348], [9.318, 0.576, 5.567], [4.145, 5.401, 16.872], [5.131, 6.697, 5.562], [9.881, 8.762, 11.094], [0.779, 5.11, 9.315], [2.322, 1.524, 14.32], [8.843, 1.992, 6.228], [10.344, 5.91, 5.945], [7.461, 5.685, 8.76], [9.013, 8.357, 6.207], [1.593, 8.544, 7.931], [6.801, 9.106, 11.012], [6.5, 4.325, 5.607], [5.738, 8.935, 9.789], [9.718, 8.379, 12.614], [5.953, 2.95, 6.209], [1.669, 7.829, 9.371], [6.517, 7.91, 12.067], [3.918, 0.04, 8.794], [0.437, 4.675, 10.769], [0.55, 4.533, 12.511], [4.274, 8.964, 9.137], [9.634, 3.344, 5.738], [9.035, 6.769, 6.409], [1.346, 0.962, 8.6], [2.619, 2.388, 13.014], [7.571, 2.293, 12.364], [6.416, 5.857, 6.028], [0.213, 7.692, 10.114], [2.049, 9.017, 6.449], [7.44, 1.458, 9.659], [10.226, 0.905, 8.63], [7.124, 6.302, 10.208], [4.352, 7.884, 7.901], [3.193, 3.701, 6.557], [1.893, 6.2, 9.088], [6.78, 6.297, 11.846], [0.735, 9.336, 5.591], [3.019, 8.394, 10.069], [5.555, 5.355, 12.33], [9.304, 1.963, 7.796], [8.962, 2.272, 13.234], [8.743, 6.346, 7.982], [9.842, 10.011, 7.904], [0.439, 5.915, 13.302], [4.4, 3.028, 5.644], [8.382, 9.104, 10.506], [3.531, 5.275, 7.038], [5.676, 2.676, 10.572], [1.973, 3.893, 12.845], [7.236, 1.981, 5.892], [2.794, 10.474, 6.556], [9.833, 9.723, 6.304], [7.792, 6.409, 5.454], [0.424, 0.969, 11.428], [9.936, 1.044, 12.725], [3.943, 6.858, 6.664], [10.046, 1.482, 10.152], [7.516, 4.09, 9.077], [0.55, 9.899, 11.05], [2.828, 7.73, 5.851], [3.059, 2.506, 7.679], [2.815, 0.906, 7.909], [6.428, 0.053, 11.679], [9.098, 5.487, 19.689], [5.525, 5.565, 19.145], [9.451, 8.054, 19.735], [6.787, 0.329, 17.676], [0.456, 5.602, 23.116], [0.991, 7.924, 17.686], [0.295, 1.721, 19.293], [9.15, 4.099, 18.147], [2.207, 8.266, 22.011], [7.454, 5.603, 23.116], [2.154, 8.041, 19.962], [5.81, 3.918, 15.266], [7.456, 6.855, 21.532], [4.116, 2.947, 17.78], [9.205, 8.266, 22.014], [2.279, 2.371, 19.837], [7.453, 4.131, 21.728], [5.702, 3.015, 22.018], [0.454, 9.381, 21.728], [9.203, 4.455, 23.543], [7.456, 0.35, 23.122], [7.453, 1.604, 21.54], [7.519, 5.343, 17.606], [0.455, 0.35, 23.122], [5.71, 9.703, 23.543], [2.205, 4.453, 23.546], [0.814, 6.676, 16.0], [5.749, 2.788, 19.891], [7.458, 9.384, 21.725], [7.388, 2.789, 17.649], [7.358, 1.484, 19.41], [5.718, 0.238, 19.909], [5.7, 1.647, 23.494], [5.711, 7.981, 19.967], [2.203, 6.895, 23.484], [0.438, 6.636, 19.334], [5.705, 6.898, 23.486], [3.954, 5.602, 23.114], [5.574, 9.352, 18.486], [3.951, 4.129, 21.726], [9.203, 9.702, 23.546], [9.206, 1.645, 23.494], [8.266, 1.015, 16.389], [9.749, 1.857, 17.475], [4.114, 1.629, 19.424], [2.202, 1.643, 23.497], [5.789, 4.263, 17.288], [5.702, 4.457, 23.54], [7.714, 8.388, 15.996], [0.987, 10.388, 18.687], [1.647, 4.897, 16.051], [2.203, 3.012, 22.021], [0.454, 6.854, 21.531], [3.955, 6.855, 21.53], [2.207, 9.7, 23.541], [7.519, 10.078, 15.094], [9.207, 6.896, 23.488], [9.056, 0.359, 19.62], [2.415, 5.622, 19.144], [0.455, 1.602, 21.539], [10.247, 5.828, 17.549], [9.187, 9.673, 16.906], [9.203, 3.015, 22.02], [2.477, 4.239, 17.692], [3.952, 1.604, 21.539], [5.708, 8.266, 22.012], [9.051, 2.872, 19.86], [3.957, 0.35, 23.121], [3.959, 9.382, 21.727], [2.545, 7.542, 15.491], [7.322, 6.573, 19.319], [0.455, 4.13, 21.729], [3.731, 10.439, 18.276], [8.67, 2.177, 14.781], [3.965, 7.931, 18.034], [0.668, 3.597, 18.396], [8.069, 5.85, 12.679], [4.237, 2.68, 12.996], [2.349, 9.092, 18.438], [5.297, 4.057, 13.56], [0.886, 10.105, 14.775], [4.152, 7.156, 16.26], [5.78, 7.828, 15.778], [4.632, 0.95, 15.207], [3.997, 6.643, 19.558], [9.799, 9.495, 18.62], [9.805, 3.583, 12.802], [9.349, 6.83, 13.437], [9.331, 7.252, 15.224], [7.26, 8.121, 17.994]]}, "structure_after_r2SCAN": {"cell_angstrom": [10.5, 10.5, 29.0], "elements": "O O O Si O Si O Si O O O Si Si O Si O Si O O Si O O O Si Si O O O Si Si O Si O Si O Si O Si O Si O O Si O Si O O O O Si O O O O O O O O O O Si O Si O Si O O O O O Si O O O O O Hf O Hf Hf Hf Hf O O O O Hf O O Hf O O Hf O O Hf O O Hf O O O Hf O O O O Hf O Hf Hf O O O Hf O Hf O Hf O Hf O O Hf O O O O O O O O O O Hf Hf O Hf O Hf O O Hf O O O O O O O Ga Ga Tl Ga O Tl Ga Ga O Ga O O", "tags": "000101100101110000010110110111000110101010011011010010101100001101010001111121112211212122222212221121112121221222111212111222212112112122122112111111111111111111", "positions_angstrom": [[5.747, 2.725, 7.798], [1.735, 3.892, 5.829], [0.318, 4.396, 7.976], [6.59, 2.766, 9.169], [6.294, 5.914, 7.658], [6.741, 1.485, 11.117], [1.817, 1.467, 11.752], [0.259, 4.372, 6.348], [9.318, 0.576, 5.567], [4.125, 5.052, 16.44], [5.131, 6.697, 5.562], [9.827, 8.663, 10.996], [0.771, 5.148, 9.3], [2.244, 1.736, 14.382], [8.843, 1.992, 6.228], [10.344, 5.91, 5.945], [7.461, 5.685, 8.76], [9.013, 8.357, 6.207], [1.593, 8.544, 7.931], [6.773, 9.032, 11.017], [6.5, 4.325, 5.607], [5.696, 8.881, 9.807], [9.696, 8.185, 12.479], [5.953, 2.95, 6.209], [1.665, 7.808, 9.356], [6.504, 7.829, 12.079], [3.918, 0.04, 8.794], [0.381, 4.729, 10.737], [0.548, 4.449, 12.432], [4.249, 8.958, 9.145], [9.634, 3.344, 5.738], [9.035, 6.769, 6.409], [1.346, 0.962, 8.6], [2.574, 2.356, 12.971], [7.562, 2.261, 12.252], [6.416, 5.857, 6.028], [0.165, 7.611, 9.988], [2.049, 9.017, 6.449], [7.428, 1.416, 9.593], [10.226, 0.905, 8.63], [7.015, 6.33, 10.144], [4.352, 7.884, 7.901], [3.193, 3.701, 6.557], [1.93, 6.19, 9.057], [6.681, 6.207, 11.77], [0.735, 9.336, 5.591], [2.993, 8.393, 10.068], [5.449, 5.286, 12.244], [9.304, 1.963, 7.796], [8.937, 2.19, 13.138], [8.743, 6.346, 7.982], [9.842, 10.011, 7.904], [0.344, 5.784, 13.294], [4.4, 3.028, 5.644], [8.323, 9.02, 10.441], [3.531, 5.275, 7.038], [5.667, 2.626, 10.522], [2.006, 3.867, 12.625], [7.236, 1.981, 5.892], [2.794, 10.474, 6.556], [9.833, 9.723, 6.304], [7.792, 6.409, 5.454], [0.368, 0.85, 11.435], [9.837, 0.891, 12.684], [3.943, 6.858, 6.664], [10.034, 1.44, 10.152], [7.516, 4.09, 9.077], [0.482, 9.805, 10.947], [2.828, 7.73, 5.851], [3.059, 2.506, 7.679], [2.815, 0.906, 7.909], [6.413, -0.002, 11.632], [9.056, 5.049, 19.298], [5.437, 5.132, 18.768], [9.313, 7.607, 19.338], [6.699, -0.17, 17.181], [0.337, 5.144, 22.693], [0.782, 7.57, 17.314], [0.211, 1.314, 18.9], [9.092, 3.678, 17.744], [2.088, 7.808, 21.589], [7.336, 5.144, 22.693], [1.953, 7.617, 19.562], [5.831, 3.543, 15.011], [7.337, 6.396, 21.11], [3.972, 2.528, 17.354], [9.086, 7.807, 21.592], [2.165, 1.896, 19.44], [7.334, 3.672, 21.306], [5.583, 2.557, 21.595], [0.335, 8.923, 21.306], [9.085, 3.996, 23.121], [7.338, -0.108, 22.699], [7.334, 1.146, 21.118], [7.438, 4.894, 17.275], [0.336, -0.109, 22.7], [5.591, 9.245, 23.121], [2.086, 3.994, 23.123], [0.677, 6.33, 15.599], [5.621, 2.356, 19.422], [7.339, 8.925, 21.302], [7.309, 2.317, 17.286], [7.223, 0.993, 19.023], [5.579, -0.214, 19.406], [5.581, 1.188, 23.072], [5.617, 7.538, 19.528], [2.084, 6.436, 23.061], [0.342, 6.198, 18.941], [5.586, 6.439, 23.063], [3.835, 5.144, 22.691], [5.446, 8.842, 17.985], [3.833, 3.671, 21.303], [9.084, 9.243, 23.124], [9.088, 1.186, 23.072], [8.18, 0.766, 16.043], [9.768, 1.483, 17.025], [3.983, 1.171, 18.994], [2.083, 1.184, 23.074], [5.689, 3.851, 17.067], [5.583, 3.998, 23.117], [7.577, 8.291, 15.665], [0.874, 9.991, 18.266], [1.582, 4.596, 15.59], [2.084, 2.554, 21.598], [0.336, 6.396, 21.108], [3.836, 6.397, 21.108], [2.088, 9.242, 23.119], [7.52, 9.932, 14.612], [9.088, 6.437, 23.065], [8.938, -0.069, 19.148], [2.325, 5.203, 18.691], [0.336, 1.144, 21.116], [10.164, 5.398, 17.12], [9.103, 9.378, 16.504], [9.084, 2.556, 21.597], [2.367, 3.852, 17.199], [3.833, 1.145, 21.116], [5.589, 7.808, 21.589], [8.958, 2.427, 19.436], [3.838, -0.109, 22.699], [3.841, 8.924, 21.305], [2.404, 7.25, 15.177], [7.293, 6.176, 18.929], [0.336, 3.671, 21.306], [3.587, 10.01, 17.797], [8.602, 2.196, 14.663], [3.771, 7.478, 17.748], [0.623, 3.204, 17.998], [8.002, 5.634, 12.456], [4.185, 2.525, 12.774], [2.21, 8.672, 18.063], [5.253, 3.869, 13.38], [0.994, 10.262, 15.187], [3.988, 6.845, 15.955], [5.487, 7.954, 15.748], [4.655, 0.72, 15.039], [3.906, 6.172, 19.18], [9.704, 9.034, 18.211], [9.854, 3.432, 12.662], [9.206, 6.66, 13.261], [9.064, 7.005, 15.016], [7.252, 7.72, 17.632]]}, "run_times": ["melt and quench of 2 cells with the learned potential PET-MAD, 64 runs (162 atoms): 3,101 to 7,456 s each on 4 vCPUs (AMD EPYC, Intel Xeon).", "r²SCAN relaxation, 126 runs (162 atoms): 112 to 1,014 s each on 16 vCPUs (AMD EPYC, Intel Xeon).", "HSE06 single point, 4 runs (162 atoms): 435 to 557 s each on 16 vCPUs (AMD EPYC)."]}